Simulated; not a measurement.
{"formula": "Ga2Se3", "space_group": "Cc", "property": "surface energy and band edges", "of": {"face": "(1 1 0)", "terminations": ["Se, with Ga at 0.66 Å beneath it as cut", "Se, with Se at 0.96 Å and Ga at 1.30 Å beneath it as cut"]}, "method": {"name": "r²SCAN on a slab, with HSE06 for the band edges that are marked so", "program": "our DFT code", "known_error": "We haven't tested such a face's values against measurement."}, "notes": ["The surface stress is rough: in our test on one face of a metal, it went from 0.8 to 1.9 N/m with the mesh and the thickness.", "The cut breaks 4.4 Ga–Se (2.34 to 2.47 Å) bonds per nm², for the two new faces together.", "The slab's two sides differ, so its energy and stress are their means, and any pair of numbers is in the order of the terminations.", "The slab is bare and stoichiometric. A learned potential (PET-OMat) chose its cut and starting positions, from which r²SCAN relaxed it, with its middle held. A reconstruction may have been missed.", "The remaining notes are on the crystal's structure and ground state.", "The gap in r²SCAN is typically 20 to 30% too narrow, by our tests."], "caution": "Some of these results are doubtful; see the notes after them.", "values": {"mean_surface_energy_J_per_m2": 0.65, "ionisation_energy_eV": null, "electron_affinity_eV": null, "mean_tensile_surface_stress_averaged_over_directions_N_per_m": -0.1, "outer_atoms_move_out_from_slab_middle_A": [{"Se": 0.08}, {"Se": 0.18}]}, "structure": {"cell": {"a": 6.727, "b": 11.827, "c": 6.695, "beta": 108.64}, "sites": [["Ga", "4a", 0, 0.0852, 0], ["Ga", "4a", 0.0321, 0.2512, 0.5035], ["Se", "4a", 0.1341, 0.4146, 0.3634], ["Se", "4a", 0.145, 0.2566, 0.8899], ["Se", "4a", 0.1619, 0.0781, 0.3851]], "relaxed_in": "r²SCAN", "starting_structure": "a measured one from the Crystallography Open Database", "slab": {"atoms": 40, "thickness_A": 22.4, "surface_cell": {"a": 6.7, "b": 6.8, "gamma": 80.9}}}, "ground_state": {"method": "r²SCAN", "program": "our DFT code", "energy_above_hull_meV_per_atom": 0, "magnetic_order": "none"}, "notes_on_the_results": {"notes": ["Once relaxed, the slab seems to have an electric field inside, which tilts its levels from one face to the other. So its levels are unreliable, and aren't given as values.", "The slab has next to no gap, because its faces have states of their own or charge passes between them. Moments or a larger reconstruction could open a gap and lower the energy.", "Another cut of this face, which the learned potential puts about as low or lower, wasn't calculated to the end or failed a check.", "The remaining notes are on the crystal's structure and ground state.", "Only estimates put some other structures of this formula higher, so one may still be lower. They rest partly on a stored DFT result in VASP's r²SCAN, shifted by a fit to the scale of our DFT code's r²SCAN, and partly on a structure that a learned potential relaxed, and DFT didn't."]}, "run_times": {"this_property": ["The learned potential PET-OMat, screening and relaxations of candidate slabs, 4 runs (at most 128 atoms): from 1.7 min (1 face) to 8.8 min (14 faces) on 16 vCPUs, summing to 15 min.", "Our DFT code, r²SCAN relaxation in a fixed cell, 7 runs (cell with vacuum): from 57 s (30 atoms, 9 k-points, 4 steps) to 10 min (30 atoms, 36 k-points, 4 steps) on 16 vCPUs, summing to 28 min.", "Our DFT code, r²SCAN single point, 8 runs: from 7 s (10 atoms, 54 k-points) to 51 s (30 atoms, 9 k-points, cell with vacuum) on 4 vCPUs (AMD EPYC), summing to 3.0 min.", "Our DFT code, r²SCAN single point, 19 runs: from 11 s (20 atoms, 36 k-points) to 11 min (50 atoms, 63 k-points, cell with vacuum) on 16 vCPUs, summing to 70 min.", "Our DFT code, r²SCAN single point (100 atoms, 35 k-points, cell with vacuum): 29 min on 32 vCPUs (AMD EPYC).", "Our DFT code, r²SCAN single point with band energies, 3 runs (40 atoms, bands at 20 k-points, cell with vacuum): from 94 s (9 k-points) to 25 min (72 k-points) on 16 vCPUs, summing to 29 min.", "Our DFT code, r²SCAN single point with band energies, 2 runs (10 atoms, bands at 1 k-point): 6 s (3×3×3 k-mesh) and 7 s (36 k-points) on 4 vCPUs (AMD EPYC).", "Our DFT code, HSE06 single point with band energies (10 atoms, 36 k-points, bands at 1 k-point): 79 s on 16 vCPUs (Intel Xeon).", "Our DFT code, HSE06 single point, 3 runs (30 atoms, cell with vacuum): from 5.1 min (4 k-points) to 12 min (9 k-points) on 16 vCPUs (AMD EPYC), summing to 24 min.", "Together these used 60 vCPU-hours.", "These runs were for 7 cuts of its faces together."]}}